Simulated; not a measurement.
{"formula": "Mn2TeO6", "space_group": "Pbcm", "property": "effective masses", "method": {"name": "r²SCAN+U without spin–orbit coupling or phonons, as the bare bands' conductivity masses, averaged over each edge's carriers at 300 K", "program": "The DFT code and BoltzTraP2 26.3.1", "known_error": "We have no test on magnets, whose masses depend strongly on the functional and the U."}, "notes": ["A carrier's mass is the harmonic mean over directions.", "The distance to the next band is the least at one k-point, among the states within 0.1 eV of the edge.", "A density-of-states mass is that of one band with both spins which would hold as many carriers.", "The moments are held in their order, which a real crystal may have lost at 300 K. Another order, even of nearly the same energy, can halve or double a heavy mass.", "These masses can depend strongly on the U, and with the same U two codes differed by a quarter in one of our tests. Real carriers in such a crystal may hop as small polarons, which are left out.", "Coordinates of k are in the reciprocal axes of the conventional cell.", "The remaining notes are on the crystal's structure and ground state.", "In our tests on oxides, the gap in r²SCAN with a U missed measured ones by 0.5 eV on average, and was about as often too wide as too narrow.", "r²SCAN+U can choose the wrong magnetic order, or give one to a crystal that really has none."], "caution": "Some of these results are doubtful; see the notes after them.", "structure": {"cell": {"a": 9.174, "b": 13.084, "c": 6.486}, "sites": [["Mn", "4d", 0.1509, 0.126, 0.25], ["Mn", "4d", 0.1793, 0.6237, 0.25], ["Mn", "4d", 0.3316, 0.3679, 0.25], ["Mn", "4d", 0.3365, 0.8829, 0.25], ["Te", "4d", 0.0086, 0.8748, 0.25], ["Te", "4d", 0.491, 0.1263, 0.25], ["O", "4d", 0.1419, 0.2709, 0.25], ["O", "4d", 0.1618, 0.4598, 0.25], ["O", "4d", 0.1597, 0.9796, 0.25], ["O", "4d", 0.1783, 0.7878, 0.25], ["O", "4d", 0.4915, 0.9783, 0.25], ["O", "4d", 0.496, 0.2749, 0.25], ["O", "8e", 0.0181, 0.6239, 0.0491], ["O", "8e", 0.3344, 0.1289, 0.0529], ["O", "8e", 0.3437, 0.6232, 0.0617]], "relaxed_in": "r²SCAN+U (U = 1.7 eV on Mn)", "starting_structure": "a calculated one from the Open Quantum Materials Database"}, "values": {"electron_mass_mₑ": 1.5, "electron_masses_by_direction_mₑ": {"along c": 0.62, "along a": 4.0, "along b": 6.4}, "electron_density_of_states_mass_mₑ": 1.4, "effective_density_of_conduction_states_at_300_K_per_cm3": 4.1e+19, "conduction_bottom_at": "zone-boundary point k = (0.5, 0, 0)", "distance_to_the_next_conduction_band_of_its_spin_eV": 0.0, "distance_to_the_conduction_bottom_of_the_other_spin_eV": 1.24, "hole_mass_mₑ": 2.7, "hole_masses_by_direction_mₑ": {"along c": 1.8, "along a": 3.0, "along b": 4.8}, "hole_density_of_states_mass_mₑ": 2.9, "effective_density_of_valence_states_at_300_K_per_cm3": 1.2e+20, "valence_top_at": "near k = (0, 0, 0.45)", "distance_to_the_next_valence_band_of_its_spin_eV": 0.0, "distance_to_the_valence_top_of_the_other_spin_eV": 1.12}, "ground_state": {"method": "r²SCAN+U", "program": "dft", "energy_above_hull_meV_per_atom": 0, "magnetic_order": "ferromagnetic"}, "notes_on_the_results": {"notes": ["The gap of these bands, 0.37 eV, is well under HSE06's, 1.66, but HSE06 can overstate the gaps of such compounds, so either may be the nearer.", "The real crystal may be a metal, without these band edges.", "The remaining notes are on the crystal's structure and ground state.", "The gap depends on the magnetic order: on the k-points of the final runs in r²SCAN+U, an order with opposed spins at +13.3 meV per Mn has a gap about 0.3 eV wider than the given order's."]}, "run_times": {"this_property": ["r²SCAN+U single point with band energies, 11 runs (72 atoms, 60 k-points, spin-polarised): from 54 s (bands at 1 k-point) to 7.9 min (bands at 108 k-points) on 16 vCPUs, summing to 57 min.", "BoltzTraP2, band interpolation and Boltzmann transport (72 atoms, 14 bands, 381 irreducible k-points): 10 s on 4 vCPUs (Intel Xeon).", "Together these used 15 vCPU-hours."]}}